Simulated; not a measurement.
{"film": "amorphous In–Ga–Zn oxide (In:Ga:Zn = 1:1:4)", "defect": "one added H", "method": "Plane-wave PAW DFT in VASP 6.6.1, with the potentials In_d, Ga_d_GW, Zn, O and H, at 450 eV, in a periodic amorphous cell of about 72 metal atoms, made self-consistent at the one k-point (¼, ¼, ¼). Each run begins with a rough one in PBEsol, which in a charged cell gives a BRMIX warning, as it starts from neutral atoms. Every run is a single point at a structure that r²SCAN relaxed in our DFT code, in a cell that a learned potential had quenched. A defect's structure is a minimum from a search about one site. It needn't be the lowest there, nor its charge the stable one. The cell has one defect for about 100 O, and a uniform background cancels any charge. Its O are matched to the perfect film's by the least movement, which also names any vacant site, and a distance from the defect is from the nearest of that site and its H. The O K edge is the absorption of X-rays by one O's 1s electron, in the dipole approximation, as the mean of three polarisations. The cell is made self-consistent, without spin, with a whole 1s electron or half of one taken from that O and from the cell, in the meta-GGA r²SCAN or LAK. With that density held, the empty levels are found at four special k-points. A line's energy is its level, plus the cost in total energy of the whole hole in the same functional, plus one constant for each method, which puts crystalline ZnO's highest peak at 537.6 eV, the median of seven published spectra, which span 1.1 eV. Lines are Gaussians, 1 eV wide at half height, and there are no vibrations or excitations of a second electron. Everything is for 528 to 548 eV. The edge is where the cross-section first reaches 0.25 Mb, the mean energy is weighted by it, and a peak is a maximum that stands out by 3% of the highest. An initial-state shift is the depth of r²SCAN's 1s level with no hole, less the mean in the perfect cell. For that, the levels of the half of the atoms that lie furthest from the defect are aligned with the perfect cell's. The O is the hydroxyl's, or at a vacancy the one within 4 Å whose level the vacancy changes most, up or down. It's compared with the O at the same site of the perfect film. A film's spectrum would be the mean over all its O. The initial-state shifts aren't corrected for the charged defect's periodic images or background. In, Ga and Zn count as bonded to O within 2.65, 2.35 and 2.5 Å, and to H within 2.45, 2.2 and 2.25, and H to O within 1.3.", "film's_making": "The film is modelled by 6 cubic, periodic and stoichiometric cells of 156 atoms, with no surface and no hydrogen of their own. A learned potential cooled each from a melt, at 10 K/ps from 1,900 to 700 K, at no pressure. 2 more of this film's cells were dropped for beginning to crystallise. r²SCAN relaxed the cells to zero pressure, though a cube keeps a shear stress of about 1 GPa, and aged them: it put a vacancy (neutral, and +2) or a proton at each O, or a hydride beside each metal atom, relaxed, undid that and relaxed again, and kept any form that was over 0.04 eV lower with no O–O or metal–metal bond. A wider search can still find lower ones. A sputtered or ALD film isn't made so, and its structure may differ.", "known_errors": "At three sites in r²SCAN with a whole hole, a 3×3×3 mesh in place of the four k-points changed the cross-section by 1% on average, and moved the edge and peaks by at most 0.1 eV, though a faint peak can come or go. No larger cell was tried, and no second code has repeated a spectrum.", "lab_check": "Six measured peaks of crystalline β-Ga₂O₃, In₂O₃ and Mg(OH)₂ were compared with our nearest ones. On the scale that we had fixed beforehand, from the highest peaks of ZnO and MgO, r²SCAN's with a whole hole were 1.0 eV off on average, or 30% of the peaks' spacing, which misses our bar of 15%. That matched different peaks of MgO, so after seeing the spectra we set the scale here on ZnO alone. On it the miss is 0.5 eV (15%) with a whole hole in either functional, which is no fresh test. Half a hole does as well on the oxides, but gives no separate first peak in the hydroxide. The heights weren't checked, and we found no measured spectrum of a film like these or of a defect.", "series": "O K edges: added H atoms in amorphous In–Ga–Zn oxide (In:Ga:Zn = 1:1:4)", "cell": {"name": "cell 6, site 118, from a later search", "atoms_with_no_defect": "In12 Ga12 Zn48 O84", "side_Å": 12.51, "film's_density_g/cm³": 5.7}, "charge": "+1", "hydrogen_is": "a hydroxyl", "atoms_within_4_Å_of_the_defect_or_described_below,_by_their_numbers_in_this_cell,_xyz_in_Å": "H 156: 0.00 0.00 0.00; O 149: 0.42 -0.69 -0.59; O 144: -1.06 0.98 0.84; Zn 58: -1.30 -1.94 -0.60; Zn 51: 0.67 1.63 1.68; Zn 55: -1.84 1.26 -1.00; Zn 37: 0.58 -0.11 -2.52; In 7: 2.49 -0.95 -0.12; O 104: -0.73 -2.36 1.28; O 155: 2.41 0.58 1.34; O 154: -2.53 -0.55 -1.12; O 127: -0.38 1.59 -2.32; In 2: -1.61 -0.36 2.40; O 116: 1.06 2.87 0.25; O 88: 0.19 0.34 3.24; Ga 20: 0.80 2.80 -1.54; O 79: 2.49 -0.45 -2.24; O 151: 2.16 -2.09 1.78; O 94: -0.60 -2.60 -2.28; Zn 42: 1.92 -0.53 3.02; Ga 15: 0.83 -3.35 1.39; In 10: -2.07 2.90 1.61", "about_this_form": ["The film doesn't go back once this defect is undone, so its changes include a lasting rearrangement."], "O": "atom 149", "is": "a hydroxyl's O", "neighbours_(and_how_many_O_each_metal_has)": "Zn at 2.03 Å (4 O), Zn at 2.12 Å (5 O), In at 2.14 Å (5 O); H at 0.995 Å", "from_the_defect_Å": 1.0, "in_the_perfect_film": "Zn at 2.00 Å (4 O), Zn at 2.00 Å (5 O), In at 2.08 Å (5 O), Ga at 2.15 Å (5 O)", "moved_from_there_Å": 1.16, "initial-state_shift_in_r²SCAN_eV": 0.45, "of_which_the_change_from_the_perfect_film_eV": 0.53, "absorption_in_the_perfect_film": {"cross-section_in_Mb_at_every_0.5_eV_from_528_eV": {"r²SCAN, whole hole": "0.00 0.00 0.00 0.00 0.00 0.03 0.08 0.18 0.37 0.60 0.78 0.94 0.97 0.84 0.83 0.83 0.74 0.69 0.64 0.60 0.55 0.54 0.58 0.59 0.59 0.60 0.55 0.47 0.42 0.37 0.32 0.33 0.37 0.39 0.40 0.42 0.45 0.45 0.44 0.47 0.52", "r²SCAN, half a hole": "0.00 0.00 0.00 0.00 0.02 0.06 0.12 0.24 0.41 0.57 0.74 0.90 0.90 0.93 1.02 0.98 0.91 0.86 0.81 0.72 0.66 0.66 0.70 0.74 0.76 0.73 0.66 0.56 0.49 0.41 0.39 0.41 0.43 0.42 0.45 0.50 0.53 0.50 0.50 0.53 0.58", "LAK, whole hole": "0.00 0.00 0.00 0.00 0.01 0.04 0.10 0.20 0.39 0.60 0.78 0.95 0.95 0.83 0.81 0.78 0.70 0.65 0.61 0.57 0.52 0.52 0.56 0.56 0.54 0.56 0.52 0.47 0.41 0.36 0.31 0.32 0.36 0.38 0.39 0.41 0.46 0.45 0.44 0.47 0.51"}, "peaks_in_eV_(and_Mb)": {"r²SCAN, whole hole": "533.8 (0.99), 540.4 (0.60)", "r²SCAN, half a hole": "535.1 (1.03), 539.9 (0.76), 545.9 (0.53)", "LAK, whole hole": "533.7 (0.97), 539.2 (0.56)"}, "edge_eV": {"r²SCAN, whole hole": 531.72, "r²SCAN, half a hole": 531.54, "LAK, whole hole": 531.66}, "mean_energy_eV": {"r²SCAN, whole hole": 538.72, "r²SCAN, half a hole": 538.83, "LAK, whole hole": 538.69}}, "absorption_with_the_defect": {"cross-section_in_Mb_at_every_0.5_eV_from_528_eV": {"r²SCAN, whole hole": "0.00 0.00 0.00 0.00 0.00 0.00 0.00 0.01 0.04 0.10 0.19 0.32 0.44 0.53 0.60 0.59 0.70 0.98 1.03 0.87 0.83 0.87 0.88 0.89 1.00 1.18 1.18 1.07 0.90 0.69 0.56 0.48 0.38 0.34 0.38 0.42 0.40 0.37 0.33 0.29 0.28", "r²SCAN, half a hole": "0.00 0.00 0.00 0.00 0.00 0.00 0.01 0.03 0.07 0.13 0.23 0.35 0.44 0.51 0.51 0.48 0.57 0.69 0.73 0.78 0.82 0.80 0.78 0.81 0.97 1.17 1.35 1.44 1.34 1.15 0.97 0.73 0.53 0.51 0.59 0.59 0.54 0.49 0.41 0.36 0.34", "LAK, whole hole": "0.00 0.00 0.00 0.00 0.00 0.00 0.00 0.01 0.04 0.09 0.17 0.29 0.41 0.50 0.59 0.60 0.69 0.95 1.04 0.89 0.83 0.86 0.87 0.87 0.94 1.11 1.15 1.04 0.89 0.71 0.56 0.48 0.40 0.34 0.36 0.41 0.40 0.37 0.34 0.29 0.27"}, "peaks_in_eV_(and_Mb)": {"r²SCAN, whole hole": "536.8 (1.06), 540.7 (1.21), 545.5 (0.42)", "r²SCAN, half a hole": "541.5 (1.44), 545.2 (0.60)", "LAK, whole hole": "536.9 (1.05), 540.8 (1.16), 545.7 (0.41)"}, "edge_eV": {"r²SCAN, whole hole": 533.24, "r²SCAN, half a hole": 533.07, "LAK, whole hole": 533.33}, "mean_energy_eV": {"r²SCAN, whole hole": 539.82, "r²SCAN, half a hole": 540.47, "LAK, whole hole": 539.86}}, "change_from_the_perfect_film_eV": {"edge": {"r²SCAN, whole hole": 1.52, "r²SCAN, half a hole": 1.53, "LAK, whole hole": 1.68}, "mean energy": {"r²SCAN, whole hole": 1.1, "r²SCAN, half a hole": 1.65, "LAK, whole hole": 1.17}}, "run_times": ["r²SCAN ground state, with core levels and field gradients, in VASP, 2 runs (156 to 157 atoms): 559 to 728 s each on 16 vCPUs (AMD EPYC, Intel Xeon).", "r²SCAN single point with a core hole, and its absorption at that density, in VASP, 2 runs (156 to 157 atoms): 1,345 to 2,044 s each on 16 vCPUs (AMD EPYC, Intel Xeon).", "r²SCAN single point with half a core hole, and its absorption at that density, in VASP, 2 runs (156 to 157 atoms): 1,524 to 2,011 s each on 16 vCPUs (AMD EPYC, Intel Xeon).", "LAK single point with a core hole, and its absorption at that density, in VASP, 2 runs (156 to 157 atoms): 1,839 to 2,345 s each on 16 vCPUs (AMD EPYC, Intel Xeon).", "LAK ground state, with core levels and field gradients, in VASP, 2 runs (156 to 157 atoms): 485 to 534 s each on 16 vCPUs (Intel Xeon)."]}